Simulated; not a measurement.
{"series": "Ions by the loss of X from Rh(CO)2X, in the gas", "what_changes": "the ligand X", "about": "These values are gathered from the members' own records, and the series may have further members that aren't given here. A pair of members is compared in the methods that have both. The methods disagree on it if two put it in opposite orders, each by more than any stated margin, and it's otherwise too close to tell if one is within that margin. Signs are counted likewise. A percentage is null where the mean size is within the margin. Agreement between methods doesn't show that they're right.", "quantities": [{"quantity": "the threshold at 0 K of dissociative attachment, with the electron on what is lost, in eV", "methods_and_checks": ["A threshold is the least energy that an electron has to bring for the parts at rest, with no barrier or resonance calculated, and a negative one means that the step gives out energy. Single points in PySCF, in a triple-zeta basis with diffuse functions (quadruple zeta for CCSD(T)), on ωB97X-D3(BJ) structures, with a shared spin–orbit shift and, unless the value is vertical, zero-point energy. A member may never have been made. Each ion has the lowest form that any start reached. Other isomers weren't searched for, and may lie lower. Thresholds of attachment aren't checked against measurements."], "members": [{"member": "e⁻ + RhCp(CO)2 → Rh(CO)2 + Cp⁻ (X = Cp)", "ωB97M-V": 1.95, "PBE0-D3(BJ)": 1.96, "r²SCAN-D4": 2.04, "B2GP-PLYP-D3(BJ)": 2.26}, {"member": "e⁻ + Rh(MeCp)(CO)2 → Rh(CO)2 + MeCp⁻ (X = MeCp, methylcyclopentadienyl)", "ωB97M-V": 2.09, "PBE0-D3(BJ)": 2.1, "r²SCAN-D4": 2.17, "B2GP-PLYP-D3(BJ)": 2.43}, {"member": "e⁻ + Rh(EtCp)(CO)2 → Rh(CO)2 + EtCp⁻ (X = EtCp, ethylcyclopentadienyl)", "ωB97M-V": 2.07, "PBE0-D3(BJ)": 2.06, "r²SCAN-D4": 2.13, "B2GP-PLYP-D3(BJ)": 2.4}, {"member": "e⁻ + Rh(C5Me5)(CO)2 → Rh(CO)2 + C5Me5⁻ (X = C5Me5, pentamethylcyclopentadienyl)", "ωB97M-V": 2.4, "PBE0-D3(BJ)": 2.4, "r²SCAN-D4": 2.47, "B2GP-PLYP-D3(BJ)": 2.87}, {"member": "e⁻ + Rh(allyl)(CO)2 → Rh(CO)2 + allyl⁻ (X = allyl, allyl)", "ωB97M-V": 2.77, "PBE0-D3(BJ)": 2.77, "r²SCAN-D4": 2.83, "B2GP-PLYP-D3(BJ)": 3.04, "CCSD(T)": 3.01}, {"member": "e⁻ + RhH(CO)2 → Rh(CO)2 + H⁻ (X = H)", "ωB97M-V": 2.16, "PBE0-D3(BJ)": 2.2, "r²SCAN-D4": 2.19, "B2GP-PLYP-D3(BJ)": 2.32, "CCSD(T)": 2.26}, {"member": "e⁻ + RhMe(CO)2 → Rh(CO)2 + CH3⁻ (X = Me)", "ωB97M-V": 2.23, "PBE0-D3(BJ)": 2.29, "r²SCAN-D4": 2.32, "B2GP-PLYP-D3(BJ)": 2.33, "CCSD(T)": 2.3}, {"member": "e⁻ + Rh(SiH3)(CO)2 → Rh(CO)2 + SiH3⁻ (X = SiH3, silyl)", "ωB97M-V": 1.47, "PBE0-D3(BJ)": 1.47, "r²SCAN-D4": 1.5, "B2GP-PLYP-D3(BJ)": 1.79, "CCSD(T)": 1.63}, {"member": "e⁻ + RhF(CO)2 → Rh(CO)2 + F⁻ (X = F)", "ωB97M-V": 1.05, "PBE0-D3(BJ)": 1.08, "r²SCAN-D4": 1.29, "B2GP-PLYP-D3(BJ)": 0.98, "CCSD(T)": 1.15}, {"member": "e⁻ + RhCl(CO)2 → Rh(CO)2 + Cl⁻ (X = Cl)", "ωB97M-V": 0.09, "PBE0-D3(BJ)": 0.16, "r²SCAN-D4": 0.25, "B2GP-PLYP-D3(BJ)": 0.14, "CCSD(T)": 0.22}, {"member": "e⁻ + RhBr(CO)2 → Rh(CO)2 + Br⁻ (X = Br)", "ωB97M-V": -0.14, "PBE0-D3(BJ)": -0.07, "r²SCAN-D4": 0.01, "B2GP-PLYP-D3(BJ)": -0.06, "CCSD(T)": -0.01}, {"member": "e⁻ + RhI(CO)2 → Rh(CO)2 + I⁻ (X = I)", "ωB97M-V": -0.39, "PBE0-D3(BJ)": -0.3, "r²SCAN-D4": -0.25, "B2GP-PLYP-D3(BJ)": -0.24, "CCSD(T)": -0.25}, {"member": "e⁻ + Rh(hfac)(CO)2 → Rh(CO)2 + hfac⁻ (X = hfac, hexafluoroacetylacetonato)", "ωB97M-V": 0.38, "PBE0-D3(BJ)": 0.35, "r²SCAN-D4": 0.47, "B2GP-PLYP-D3(BJ)": 0.46}, {"member": "e⁻ + Rh(thd)(CO)2 → Rh(CO)2 + thd⁻ (X = thd, 2,2,6,6-tetramethyl-3,5-heptanedionato)", "ωB97M-V": 1.4, "PBE0-D3(BJ)": 1.39, "r²SCAN-D4": 1.52, "B2GP-PLYP-D3(BJ)": 1.56}, {"member": "e⁻ + Rh(Me-amd)(CO)2 → Rh(CO)2 + Me-amd⁻ (X = Me-amd, N,N'-dimethylacetamidinato)", "ωB97M-V": 2.11, "PBE0-D3(BJ)": 2.17, "r²SCAN-D4": 2.25, "B2GP-PLYP-D3(BJ)": 2.37}, {"member": "e⁻ + Rh(iPr-amd)(CO)2 → Rh(CO)2 + iPr-amd⁻ (X = iPr-amd, N,N'-diisopropylacetamidinato)", "ωB97M-V": 2.05, "PBE0-D3(BJ)": 2.11, "r²SCAN-D4": 2.18, "B2GP-PLYP-D3(BJ)": 2.34}], "agreement": {"margin": 0.05, "all methods": {"on_each_member's_sign": {"agree": 15, "disagree": 0, "too_close_to_tell": 1}, "on_each_pair's_order": {"agree": 104, "disagree": 5, "too_close_to_tell": 11}}, "PBE0-D3(BJ) against ωB97M-V": {"on_each_member's_sign": {"agree": 16, "disagree": 0}, "on_each_pair's_order": {"agree": 114, "disagree": 0, "too_close_to_tell": 6}, "mean_difference": 0.0281, "mean_absolute_difference_as_percent_of_the_mean_size": 2.2, "mean_absolute_difference_in_changes_between_members_as_percent_of_their_mean_size": 3.8}, "r²SCAN-D4 against ωB97M-V": {"on_each_member's_sign": {"agree": 15, "disagree": 0, "too_close_to_tell": 1}, "on_each_pair's_order": {"agree": 111, "disagree": 0, "too_close_to_tell": 9}, "mean_difference": 0.105, "mean_absolute_difference_as_percent_of_the_mean_size": 6.8, "mean_absolute_difference_in_changes_between_members_as_percent_of_their_mean_size": 5.6}, "B2GP-PLYP-D3(BJ) against ωB97M-V": {"on_each_member's_sign": {"agree": 16, "disagree": 0}, "on_each_pair's_order": {"agree": 105, "disagree": 4, "too_close_to_tell": 11}, "mean_difference": 0.206, "mean_absolute_difference_as_percent_of_the_mean_size": 13.9, "mean_absolute_difference_in_changes_between_members_as_percent_of_their_mean_size": 14.6}, "CCSD(T) against ωB97M-V": {"on_each_member's_sign": {"agree": 7, "disagree": 0, "too_close_to_tell": 1}, "on_each_pair's_order": {"agree": 27, "disagree": 0, "too_close_to_tell": 1}, "mean_difference": 0.134, "mean_absolute_difference_as_percent_of_the_mean_size": 10.4, "mean_absolute_difference_in_changes_between_members_as_percent_of_their_mean_size": 4.0}}}, {"quantity": "the threshold at 0 K of dissociative ionisation, in eV", "methods_and_checks": ["A threshold is the least energy that an electron has to bring for the parts at rest, with no barrier or resonance calculated, and a negative one means that the step gives out energy. Single points in PySCF, in a triple-zeta basis with diffuse functions (quadruple zeta for CCSD(T)), on ωB97X-D3(BJ) structures, with a shared spin–orbit shift and, unless the value is vertical, zero-point energy. A member may never have been made. Each ion has the lowest form that any start reached. Other isomers weren't searched for, and may lie lower. The check that follows covers only the members that are marked as within it. On 16 measured thresholds of dissociative ionisation (of halomethanes, three hydrides and three carbonyls), ωB97M-V is off by a mean of 0.25 eV (2.1%), which passes the limit of 3% that was set beforehand, as do its trends."], "members": [{"member": "e⁻ + RhCp(CO)2 → Rh(CO)2⁺ + Cp + 2 e⁻ (X = Cp)", "note": "The methods disagree on the spin of Rh(CO)2⁺: the triplet is lower in ωB97M-V, by up to 0.08 eV. The relaxed Rh(CO)2⁺ is taken as the singlet in every method.", "ωB97M-V": 11.39, "PBE0-D3(BJ)": 11.55, "r²SCAN-D4": 11.73, "B2GP-PLYP-D3(BJ)": 12.07}, {"member": "e⁻ + Rh(MeCp)(CO)2 → Rh(CO)2⁺ + MeCp + 2 e⁻ (X = MeCp, methylcyclopentadienyl)", "note": "The methods disagree on the spin of Rh(CO)2⁺: the triplet is lower in ωB97M-V, by up to 0.08 eV. The relaxed Rh(CO)2⁺ is taken as the singlet in every method.", "ωB97M-V": 11.35, "PBE0-D3(BJ)": 11.5, "r²SCAN-D4": 11.68, "B2GP-PLYP-D3(BJ)": 12.07}, {"member": "e⁻ + Rh(EtCp)(CO)2 → Rh(CO)2⁺ + EtCp + 2 e⁻ (X = EtCp, ethylcyclopentadienyl)", "note": "The methods disagree on the spin of Rh(CO)2⁺: the triplet is lower in ωB97M-V, by up to 0.08 eV. The relaxed Rh(CO)2⁺ is taken as the singlet in every method.", "ωB97M-V": 11.39, "PBE0-D3(BJ)": 11.53, "r²SCAN-D4": 11.71, "B2GP-PLYP-D3(BJ)": 12.11}, {"member": "e⁻ + Rh(C5Me5)(CO)2 → Rh(CO)2⁺ + C5Me5 + 2 e⁻ (X = C5Me5, pentamethylcyclopentadienyl)", "note": "The methods disagree on the spin of Rh(CO)2⁺: the triplet is lower in ωB97M-V, by up to 0.08 eV. The relaxed Rh(CO)2⁺ is taken as the singlet in every method.", "ωB97M-V": 11.32, "PBE0-D3(BJ)": 11.45, "r²SCAN-D4": 11.63, "B2GP-PLYP-D3(BJ)": 12.17}, {"member": "e⁻ + Rh(allyl)(CO)2 → Rh(CO)2⁺ + allyl + 2 e⁻ (X = allyl, allyl)", "note": "The methods disagree on the spin of Rh(CO)2⁺: the triplet is lower in ωB97M-V, by up to 0.08 eV. The relaxed Rh(CO)2⁺ is taken as the singlet in every method. ωB97M-V is 0.36 eV from CCSD(T) for this value, so the main value is unsure.", "ωB97M-V": 10.91, "PBE0-D3(BJ)": 11.03, "r²SCAN-D4": 11.17, "B2GP-PLYP-D3(BJ)": 11.48, "CCSD(T)": 11.27}, {"member": "e⁻ + RhH(CO)2 → Rh(CO)2⁺ + H + 2 e⁻ (X = H)", "note": "The methods disagree on the spin of Rh(CO)2⁺: the triplet is lower in ωB97M-V, by up to 0.08 eV. The relaxed Rh(CO)2⁺ is taken as the singlet in every method.", "ωB97M-V": 10.58, "PBE0-D3(BJ)": 10.64, "r²SCAN-D4": 10.87, "B2GP-PLYP-D3(BJ)": 10.81, "CCSD(T)": 10.77}, {"member": "e⁻ + RhMe(CO)2 → Rh(CO)2⁺ + CH3 + 2 e⁻ (X = Me)", "note": "The methods disagree on the spin of Rh(CO)2⁺: the triplet is lower in ωB97M-V, by up to 0.08 eV. The relaxed Rh(CO)2⁺ is taken as the singlet in every method.", "ωB97M-V": 9.94, "PBE0-D3(BJ)": 10.07, "r²SCAN-D4": 10.2, "B2GP-PLYP-D3(BJ)": 10.26, "CCSD(T)": 10.14}, {"member": "e⁻ + Rh(SiH3)(CO)2 → Rh(CO)2⁺ + SiH3 + 2 e⁻ (X = SiH3, silyl)", "note": "The methods disagree on the spin of Rh(CO)2⁺: the triplet is lower in ωB97M-V, by up to 0.08 eV. The relaxed Rh(CO)2⁺ is taken as the singlet in every method.", "ωB97M-V": 10.57, "PBE0-D3(BJ)": 10.64, "r²SCAN-D4": 10.78, "B2GP-PLYP-D3(BJ)": 11.02, "CCSD(T)": 10.79}, {"member": "e⁻ + RhF(CO)2 → Rh(CO)2⁺ + F + 2 e⁻ (X = F)", "note": "The methods disagree on the spin of Rh(CO)2⁺: the triplet is lower in ωB97M-V, by up to 0.08 eV. The relaxed Rh(CO)2⁺ is taken as the singlet in every method.", "ωB97M-V": 12.04, "PBE0-D3(BJ)": 12.16, "r²SCAN-D4": 12.58, "B2GP-PLYP-D3(BJ)": 12.32, "CCSD(T)": 12.27}, {"member": "e⁻ + RhCl(CO)2 → Rh(CO)2⁺ + Cl + 2 e⁻ (X = Cl)", "note": "The methods disagree on the spin of Rh(CO)2⁺: the triplet is lower in ωB97M-V, by up to 0.08 eV. The relaxed Rh(CO)2⁺ is taken as the singlet in every method.", "ωB97M-V": 11.33, "PBE0-D3(BJ)": 11.53, "r²SCAN-D4": 11.83, "B2GP-PLYP-D3(BJ)": 11.62, "CCSD(T)": 11.52}, {"member": "e⁻ + RhBr(CO)2 → Rh(CO)2⁺ + Br + 2 e⁻ (X = Br)", "note": "The methods disagree on the spin of Rh(CO)2⁺: the triplet is lower in ωB97M-V, by up to 0.08 eV. The relaxed Rh(CO)2⁺ is taken as the singlet in every method.", "ωB97M-V": 10.75, "PBE0-D3(BJ)": 11.05, "r²SCAN-D4": 11.34, "B2GP-PLYP-D3(BJ)": 11.16, "CCSD(T)": 11.03}, {"member": "e⁻ + RhI(CO)2 → Rh(CO)2⁺ + I + 2 e⁻ (X = I)", "note": "The methods disagree on the spin of Rh(CO)2⁺: the triplet is lower in ωB97M-V, by up to 0.08 eV. The relaxed Rh(CO)2⁺ is taken as the singlet in every method.", "ωB97M-V": 10.19, "PBE0-D3(BJ)": 10.52, "r²SCAN-D4": 10.76, "B2GP-PLYP-D3(BJ)": 10.66, "CCSD(T)": 10.48}, {"member": "e⁻ + Rh(hfac)(CO)2 → Rh(CO)2⁺ + hfac + 2 e⁻ (X = hfac, hexafluoroacetylacetonato)", "note": "The methods disagree on the spin of Rh(CO)2⁺: the triplet is lower in ωB97M-V, by up to 0.08 eV. The relaxed Rh(CO)2⁺ is taken as the singlet in every method.", "ωB97M-V": 12.05, "PBE0-D3(BJ)": 12.19, "r²SCAN-D4": 12.5, "B2GP-PLYP-D3(BJ)": 12.61}, {"member": "e⁻ + Rh(thd)(CO)2 → Rh(CO)2⁺ + thd + 2 e⁻ (X = thd, 2,2,6,6-tetramethyl-3,5-heptanedionato)", "note": "The methods disagree on the spin of Rh(CO)2⁺: the triplet is lower in ωB97M-V, by up to 0.08 eV. The relaxed Rh(CO)2⁺ is taken as the singlet in every method.", "ωB97M-V": 11.87, "PBE0-D3(BJ)": 12.02, "r²SCAN-D4": 12.33, "B2GP-PLYP-D3(BJ)": 12.43}, {"member": "e⁻ + Rh(Me-amd)(CO)2 → Rh(CO)2⁺ + Me-amd + 2 e⁻ (X = Me-amd, N,N'-dimethylacetamidinato)", "note": "The methods disagree on the spin of Rh(CO)2⁺: the triplet is lower in ωB97M-V, by up to 0.08 eV. The relaxed Rh(CO)2⁺ is taken as the singlet in every method.", "ωB97M-V": 11.45, "PBE0-D3(BJ)": 11.59, "r²SCAN-D4": 11.82, "B2GP-PLYP-D3(BJ)": 12.12}, {"member": "e⁻ + Rh(iPr-amd)(CO)2 → Rh(CO)2⁺ + iPr-amd + 2 e⁻ (X = iPr-amd, N,N'-diisopropylacetamidinato)", "note": "The methods disagree on the spin of Rh(CO)2⁺: the triplet is lower in ωB97M-V, by up to 0.08 eV. The relaxed Rh(CO)2⁺ is taken as the singlet in every method.", "ωB97M-V": 11.61, "PBE0-D3(BJ)": 11.75, "r²SCAN-D4": 11.97, "B2GP-PLYP-D3(BJ)": 12.3}], "agreement": {"margin": 0.05, "all methods": {"on_each_member's_sign": {"agree": 16, "disagree": 0}, "on_each_pair's_order": {"agree": 99, "disagree": 10, "too_close_to_tell": 11}}, "PBE0-D3(BJ) against ωB97M-V": {"on_each_member's_sign": {"agree": 16, "disagree": 0}, "on_each_pair's_order": {"agree": 108, "disagree": 0, "too_close_to_tell": 12}, "mean_difference": 0.155, "mean_absolute_difference_as_percent_of_the_mean_size": 1.4, "mean_absolute_difference_in_changes_between_members_as_percent_of_their_mean_size": 9.8}, "r²SCAN-D4 against ωB97M-V": {"on_each_member's_sign": {"agree": 16, "disagree": 0}, "on_each_pair's_order": {"agree": 107, "disagree": 3, "too_close_to_tell": 10}, "mean_difference": 0.385, "mean_absolute_difference_as_percent_of_the_mean_size": 3.4, "mean_absolute_difference_in_changes_between_members_as_percent_of_their_mean_size": 19.1}, "B2GP-PLYP-D3(BJ) against ωB97M-V": {"on_each_member's_sign": {"agree": 16, "disagree": 0}, "on_each_pair's_order": {"agree": 104, "disagree": 3, "too_close_to_tell": 13}, "mean_difference": 0.529, "mean_absolute_difference_as_percent_of_the_mean_size": 4.7, "mean_absolute_difference_in_changes_between_members_as_percent_of_their_mean_size": 30.4}, "CCSD(T) against ωB97M-V": {"on_each_member's_sign": {"agree": 8, "disagree": 0}, "on_each_pair's_order": {"agree": 27, "disagree": 0, "too_close_to_tell": 1}, "mean_difference": 0.245, "mean_absolute_difference_as_percent_of_the_mean_size": 2.3, "mean_absolute_difference_in_changes_between_members_as_percent_of_their_mean_size": 9.0}}}, {"quantity": "the threshold at 0 K of dissociative attachment, with the electron on what remains, in eV", "methods_and_checks": ["A threshold is the least energy that an electron has to bring for the parts at rest, with no barrier or resonance calculated, and a negative one means that the step gives out energy. Single points in PySCF, in a triple-zeta basis with diffuse functions (quadruple zeta for CCSD(T)), on ωB97X-D3(BJ) structures, with a shared spin–orbit shift and, unless the value is vertical, zero-point energy. A member may never have been made. Each ion has the lowest form that any start reached. Other isomers weren't searched for, and may lie lower. Thresholds of attachment aren't checked against measurements."], "members": [{"member": "e⁻ + RhCp(CO)2 → Rh(CO)2⁻ + Cp (X = Cp)", "ωB97M-V": 1.92, "PBE0-D3(BJ)": 1.68, "r²SCAN-D4": 1.5, "B2GP-PLYP-D3(BJ)": 1.57}, {"member": "e⁻ + Rh(MeCp)(CO)2 → Rh(CO)2⁻ + MeCp (X = MeCp, methylcyclopentadienyl)", "ωB97M-V": 1.88, "PBE0-D3(BJ)": 1.63, "r²SCAN-D4": 1.45, "B2GP-PLYP-D3(BJ)": 1.56}, {"member": "e⁻ + Rh(EtCp)(CO)2 → Rh(CO)2⁻ + EtCp (X = EtCp, ethylcyclopentadienyl)", "ωB97M-V": 1.92, "PBE0-D3(BJ)": 1.66, "r²SCAN-D4": 1.48, "B2GP-PLYP-D3(BJ)": 1.6}, {"member": "e⁻ + Rh(C5Me5)(CO)2 → Rh(CO)2⁻ + C5Me5 (X = C5Me5, pentamethylcyclopentadienyl)", "ωB97M-V": 1.85, "PBE0-D3(BJ)": 1.58, "r²SCAN-D4": 1.4, "B2GP-PLYP-D3(BJ)": 1.66}, {"member": "e⁻ + Rh(allyl)(CO)2 → Rh(CO)2⁻ + allyl (X = allyl, allyl)", "ωB97M-V": 1.44, "PBE0-D3(BJ)": 1.16, "r²SCAN-D4": 0.94, "B2GP-PLYP-D3(BJ)": 0.98, "CCSD(T)": 1.26}, {"member": "e⁻ + RhH(CO)2 → Rh(CO)2⁻ + H (X = H)", "note": "ωB97M-V is 0.35 eV from CCSD(T) for this value, so the main value is unsure.", "ωB97M-V": 1.11, "PBE0-D3(BJ)": 0.77, "r²SCAN-D4": 0.64, "B2GP-PLYP-D3(BJ)": 0.31, "CCSD(T)": 0.76}, {"member": "e⁻ + RhMe(CO)2 → Rh(CO)2⁻ + CH3 (X = Me)", "ωB97M-V": 0.46, "PBE0-D3(BJ)": 0.2, "r²SCAN-D4": -0.03, "B2GP-PLYP-D3(BJ)": -0.25, "CCSD(T)": 0.13}, {"member": "e⁻ + Rh(SiH3)(CO)2 → Rh(CO)2⁻ + SiH3 (X = SiH3, silyl)", "ωB97M-V": 1.1, "PBE0-D3(BJ)": 0.77, "r²SCAN-D4": 0.55, "B2GP-PLYP-D3(BJ)": 0.51, "CCSD(T)": 0.78}, {"member": "e⁻ + RhF(CO)2 → Rh(CO)2⁻ + F (X = F)", "ωB97M-V": 2.57, "PBE0-D3(BJ)": 2.29, "r²SCAN-D4": 2.35, "B2GP-PLYP-D3(BJ)": 1.81, "CCSD(T)": 2.26}, {"member": "e⁻ + RhCl(CO)2 → Rh(CO)2⁻ + Cl (X = Cl)", "ωB97M-V": 1.86, "PBE0-D3(BJ)": 1.66, "r²SCAN-D4": 1.59, "B2GP-PLYP-D3(BJ)": 1.12, "CCSD(T)": 1.51}, {"member": "e⁻ + RhBr(CO)2 → Rh(CO)2⁻ + Br (X = Br)", "ωB97M-V": 1.28, "PBE0-D3(BJ)": 1.18, "r²SCAN-D4": 1.11, "B2GP-PLYP-D3(BJ)": 0.65, "CCSD(T)": 1.02}, {"member": "e⁻ + RhI(CO)2 → Rh(CO)2⁻ + I (X = I)", "ωB97M-V": 0.72, "PBE0-D3(BJ)": 0.65, "r²SCAN-D4": 0.53, "B2GP-PLYP-D3(BJ)": 0.15, "CCSD(T)": 0.46}, {"member": "e⁻ + Rh(hfac)(CO)2 → Rh(CO)2⁻ + hfac (X = hfac, hexafluoroacetylacetonato)", "ωB97M-V": 2.57, "PBE0-D3(BJ)": 2.32, "r²SCAN-D4": 2.26, "B2GP-PLYP-D3(BJ)": 2.1}, {"member": "e⁻ + Rh(thd)(CO)2 → Rh(CO)2⁻ + thd (X = thd, 2,2,6,6-tetramethyl-3,5-heptanedionato)", "ωB97M-V": 2.4, "PBE0-D3(BJ)": 2.15, "r²SCAN-D4": 2.1, "B2GP-PLYP-D3(BJ)": 1.92}, {"member": "e⁻ + Rh(Me-amd)(CO)2 → Rh(CO)2⁻ + Me-amd (X = Me-amd, N,N'-dimethylacetamidinato)", "ωB97M-V": 1.98, "PBE0-D3(BJ)": 1.72, "r²SCAN-D4": 1.59, "B2GP-PLYP-D3(BJ)": 1.61}, {"member": "e⁻ + Rh(iPr-amd)(CO)2 → Rh(CO)2⁻ + iPr-amd (X = iPr-amd, N,N'-diisopropylacetamidinato)", "ωB97M-V": 2.13, "PBE0-D3(BJ)": 1.88, "r²SCAN-D4": 1.74, "B2GP-PLYP-D3(BJ)": 1.8}], "agreement": {"margin": 0.05, "all methods": {"on_each_member's_sign": {"agree": 15, "disagree": 1}, "on_each_pair's_order": {"agree": 99, "disagree": 10, "too_close_to_tell": 11}}, "PBE0-D3(BJ) against ωB97M-V": {"on_each_member's_sign": {"agree": 16, "disagree": 0}, "on_each_pair's_order": {"agree": 108, "disagree": 0, "too_close_to_tell": 12}, "mean_difference": -0.243, "mean_absolute_difference_as_percent_of_the_mean_size": 14.3, "mean_absolute_difference_in_changes_between_members_as_percent_of_their_mean_size": 9.8}, "r²SCAN-D4 against ωB97M-V": {"on_each_member's_sign": {"agree": 15, "disagree": 0, "too_close_to_tell": 1}, "on_each_pair's_order": {"agree": 107, "disagree": 3, "too_close_to_tell": 10}, "mean_difference": -0.374, "mean_absolute_difference_as_percent_of_the_mean_size": 22.0, "mean_absolute_difference_in_changes_between_members_as_percent_of_their_mean_size": 18.9}, "B2GP-PLYP-D3(BJ) against ωB97M-V": {"on_each_member's_sign": {"agree": 15, "disagree": 1}, "on_each_pair's_order": {"agree": 104, "disagree": 3, "too_close_to_tell": 13}, "mean_difference": -0.506, "mean_absolute_difference_as_percent_of_the_mean_size": 29.8, "mean_absolute_difference_in_changes_between_members_as_percent_of_their_mean_size": 30.3}, "CCSD(T) against ωB97M-V": {"on_each_member's_sign": {"agree": 8, "disagree": 0}, "on_each_pair's_order": {"agree": 27, "disagree": 0, "too_close_to_tell": 1}, "mean_difference": -0.295, "mean_absolute_difference_as_percent_of_the_mean_size": 22.4, "mean_absolute_difference_in_changes_between_members_as_percent_of_their_mean_size": 8.6}}}]}